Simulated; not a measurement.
{"formula": "LiI", "space_group": "Fm-3m", "property": "relaxed structure and ground state", "method": {"name": "vdW-DF3-opt2", "program": "VASP 6.6.1", "in_general": "The crystal is relaxed with density functional theory in VASP, a plane-wave PAW code, using vdW-DF3-opt2, a nonlocal van der Waals functional, with spin. DFT starts from a learned potential's guess (PET-MAD or PET-OMat) where that lies near the starting structure, and from the starting structure too where the guess goes far. A few collinear magnetic orders are tried wherever a moment survives, and the relaxation keeps the starting symmetry unless such an order lowers it. All this is at 0 K, for perfectly ordered crystals, without zero-point energy, spin–orbit coupling or a Hubbard U. VASP gives the energies, forces and stresses, and our own optimiser moves the atoms and the cell, with the stress corrected for the finite cutoff.", "caveats": ["Spin–orbit coupling, which is left out, may narrow this gap. In our tests on 207 iodides, pooled over methods from PBE and r²SCAN to hybrids and G₀W₀, it took 0.2 eV off the gap in the median, and up to 0.5."]}, "structure": {"cell": {"a": 5.934}, "sites": [["Li", "4a", 0, 0, 0], ["I", "4b", 0.5, 0.5, 0.5]], "relaxed_in": "vdW-DF3-opt2", "starting_structure": "a measured one from the Crystallography Open Database", "before_relaxation": {"space_group": "Fm-3m", "cell": {"a": 6}, "sites": [["Li", "4a", 0, 0, 0], ["I", "4b", 0.5, 0.5, 0.5]]}}, "values": {"volume_Å3_per_atom": 26.11, "density_g_per_cm3": 4.26, "formation_energy_eV_per_atom": -1.247, "band_gap_eV": 4.33, "least_direct_gap_eV": 4.38, "magnetic_order": "none"}, "measured": ["Measured at an unlisted temperature: a = 6.000 Å (Wyckoff, Crystal Structures, volume 1, 1963; COD 9008669). The relaxed volume is 3.3% smaller."], "notes_on_the_results": {"notes": ["Relaxed LiI: space group Fm-3m, 2 atoms in the primitive cell, 26.11 Å³ per atom, 4.26 g/cm³", "Neighbours: Li has 6 I at 2.97 Å [LiI₆ octahedron]. I has 6 Li at 2.97 Å.", "Formation energy: −1.247 eV per atom, from bcc Li (space group Im-3m) and solid I₂ (space group Cmce).", "Magnetism: no moments survive from a start with parallel spins.", "Band gap (vdW-DF3-opt2): 4.33 eV, indirect, from a point near k = (0.18, 0.18, 0) to X. The least direct gap is 4.38 eV, at Γ. Spin–orbit coupling, which is left out, may narrow this gap. In our tests on 207 iodides, pooled over methods from PBE and r²SCAN to hybrids and G₀W₀, it took 0.2 eV off the gap in the median, and up to 0.5. Here k is in the reciprocal axes of the conventional cell."]}, "run_times": {"this_calculation": ["VASP, vdW-DF3-opt2 single point, 2 runs (2 atoms): 12 s (5×5×5 k-mesh, spin-polarised, light settings) and 12 s (7×7×7 k-mesh) on 16 vCPUs (AMD EPYC).", "The learned potential PET-OMat, finite-difference Hessian to precondition DFT's relaxation (2 atoms): 8 s on 4 vCPUs (Intel Xeon).", "VASP, vdW-DF3-opt2 relaxation (2 atoms, 5×5×5 k-mesh, 3 steps): 16 s on 16 vCPUs (AMD EPYC).", "VASP, vdW-DF3-opt2 single point with band energies (2 atoms, 6×6×6 k-mesh, bands at 72 k-points): 66 s on 16 vCPUs (AMD EPYC).", "Together these used 29 vCPU-minutes."]}}